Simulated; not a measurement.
{"title": "Diffusion of W through Pd₂Si, by Pd vacancies", "series": ["Guests in Pd₂Si, on the Pd site", "W in silicides, on a metal's site"], "method": "Plane-wave PAW DFT in our DFT code, in a neutral periodic cell of the ideal crystal, of fixed size, at 0 K, with no zero-point energy or spin–orbit coupling. The learned potential PET-OMat-S 1.0 proposed starting structures, and gives none of the values. r²SCAN relaxed them with quicker settings: a 2×2×2 k-mesh, a smearing of 0.2 eV, coarser grids, larger cores for a host's late metals, and plane waves that fade out around 390 eV. r²SCAN's energies are single points at those structures, on a 6×6×5 mesh (interpolated from a coarser one) with that cutoff at 390 eV and a search for lower electronic and magnetic states, and are extrapolated from a smearing of 0.1 eV to none. PBEsol, RPBE and optB86b-vdW gave single points on the coarse mesh, with spin only where r²SCAN has moments and with those structures stretched to each one's own lattice, and take r²SCAN's correction for the mesh.", "search": "The potential found 22 forms and tried 84 paths between them. r²SCAN then made 25 relaxations, screened the saddles that could matter by single points, and made 14 climbing-image elastic bands, from bent starts. No saddle's vibrations were calculated. The search allows one vacancy, within 5.1 Å of the guest, and at most one host atom on a wrong site, so it leaves out clusters of vacancies. This is diffusion through the perfect lattice, while in a real film grain boundaries are often much faster.", "definitions": "The migration barrier is the highest saddle of the lowest path found on which the guest can travel without end, over the defect's lowest form. The pair has to travel as a whole, so the vacancy must also get round the guest, or leave it and come back. A binding energy is positive where the two attract. The activation energies are the highest saddle over the lone guest on its site, with and without the cost of making the vacancy, and hold at low temperature while few guests are paired. But where a vacancy costs less than the binding energy, most guests on these sites are paired in equilibrium, so the one with equilibrium vacancies counts from the pair, and equals the migration barrier. Clusters aren't allowed for. A guest that prefers another sort of site has to pay that difference too. A removed host atom goes to a reservoir at either of two limits. Each is where the host meets that pure element (face-centred cubic Pd; diamond-cubic Si) or, if that comes first, where the other element's vacancies cost nothing. Each method has its own limits, which are named as in r²SCAN. These are outer bounds, which ignore antisites, the host's other compounds and any that the guest would form. A relaxation volume is by how much the defect would swell the crystal at a fixed shape (which the bulk modulus also assumes), and directions are on the conventional cell's three axes.", "known_errors": "Against measurements, the main method's activation energies with equilibrium vacancies, taken at a pure element's chemical potential or midway between the two and not at these records' narrower limits, were 51% off on average (2.25 eV, and at worst 101% too high, for Mo in MoSi₂) for 10 cases in TiC, ZrC, NbC, NiAl, MoSi₂, TiSi₂, CoSi₂ and TiN, and 9 were too high. That misses our mark for the values. The other functionals erred alike. The cell's size and the search's limits explain a part. The rest, which wasn't tested, is probably that real samples are off stoichiometry, and diffuse by clusters of defects or along boundaries. So diffusion in a real film may be many decades faster. The barrier wasn't checked apart from the other terms. In tests, a final mesh 1.6 times as dense moved 9 barriers by 0.01 eV on average (0.4% of their size, and 0.03 eV at most), and 21 vacancies' formation energies by 0.03 eV on average (1.4% of their size, and 0.13 eV at most). Cells of twice the size moved 14 barriers by 0.09 eV on average (3.0% of their size, and 0.39 eV at most), and 12 vacancies' formation energies by 0.07 eV on average (2.3% of their size, and 0.29 eV at most). VASP in our DFT code's place moved 7 barriers by 0.01 eV on average (0.3% of their size, and 0.02 eV at most), and 4 vacancies' formation energies by 0.01 eV on average (0.3% of their size, and 0.02 eV at most). The search can miss a lower path or form. Of 53 routes that a test searched again, twice as hard and with other potentials, 4 ended with a saddle or a resting form over 0.1 eV lower, and 2 with one that much higher, by up to 23% of the barrier. Binding energies are less sure in proportion. The denser mesh moved 7 of them by 0.03 eV on average (9% of their size, and 0.06 eV at most), and the larger cells moved 10 by 0.04 eV (10%, and 0.14 eV at most).", "host": {"name": "Pd₂Si", "structure": "Fe₂P type", "space_group": "P-62m (189)", "r²SCAN lattice constants, Å": [6.468, 6.468, 3.505], "r²SCAN bulk modulus, GPa": 194, "supercell": "108 sites, at least 11.2 Å from their images", "formation energy, eV per atom": {"r²SCAN": -0.69, "PBEsol": -0.76, "RPBE": -0.66, "optB86b-vdW": -0.67}, "r²SCAN mean Bader charges, e": {"Pd": -0.39, "Si": 0.78}, "r²SCAN chemical potentials, in eV from the pure elements'": {"Pd-rich": {"Pd": 0.0, "Si": -2.08}, "Si-rich": {"Pd": -1.04, "Si": 0.0}}}, "values": {"migration barrier, eV": {"r²SCAN": 1.54, "PBEsol": 1.69, "RPBE": 1.42, "optB86b-vdW": 1.56}, "vacancy's formation energy, eV": {"against pure Pd": {"r²SCAN": 1.58, "PBEsol": 1.71, "RPBE": 1.44, "optB86b-vdW": 1.64}, "Pd-rich": {"r²SCAN": 1.58, "PBEsol": 1.71, "RPBE": 1.44, "optB86b-vdW": 1.64}, "Si-rich": {"r²SCAN": 0.54, "PBEsol": 0.57, "RPBE": 0.45}}, "activation energy with equilibrium vacancies, eV": {"Pd-rich": {"r²SCAN": 2.96, "PBEsol": 3.2, "RPBE": 2.73, "optB86b-vdW": 2.96}, "Si-rich": {"r²SCAN": 1.92, "PBEsol": 2.06, "RPBE": 1.74, "optB86b-vdW": 1.95}}, "binding energy of the lowest pair, eV": {"r²SCAN": 0.15, "PBEsol": 0.2, "RPBE": 0.14, "optB86b-vdW": 0.23}, "activation energy at a fixed concentration of vacancies, eV": {"r²SCAN": 1.39, "PBEsol": 1.49, "RPBE": 1.29, "optB86b-vdW": 1.32}, "the path's highest hop that moves the guest": {"in which": "the guest moves 2.36 Å, an atom of Si moves 1.73 Å, an atom of Si moves 1.29 Å, an atom of Si moves 1.12 Å and an atom of Si moves 1.12 Å", "its top over the lowest pair, eV": {"r²SCAN": 1.54, "PBEsol": 1.69, "RPBE": 1.42, "optB86b-vdW": 1.56}}, "directions": "That barrier is for travel along [0 0 1] or any equivalent. A vacancy that goes further than 5.1 Å from the guest wasn't tried, and might open more directions at that barrier.", "migration barrier in all three dimensions (an upper bound), eV": {"r²SCAN": 2.06, "PBEsol": 2.11, "RPBE": 1.87, "optB86b-vdW": 2.06}}, "rates": {"about": "Each is log₁₀ of a rate in s⁻¹, as ν exp(−E/kT) with that functional's energy. ν is 2.5 THz, the frequency in a sine-shaped well of the limiting hop's r²SCAN height, length and mass. That leaves out the entropy and the number of equivalent hops, which can add two or more decades, and an error of 0.1 eV is 0.75 decades at 400 °C.", "one pair's passages over the highest saddle": {"100 °C": {"r²SCAN": -8.4, "PBEsol": -10.4, "RPBE": -6.8, "optB86b-vdW": -8.6}, "400 °C": {"r²SCAN": 0.9, "PBEsol": -0.2, "RPBE": 1.7, "optB86b-vdW": 0.7}, "800 °C": {"r²SCAN": 5.2, "PBEsol": 4.5, "RPBE": 5.7, "optB86b-vdW": 5.1}}}, "the lowest form, in r²SCAN": {"form": "The guest is on a site of Pd, 0.16 Å from its centre. Empty site: Pd (2.7 Å from the guest).", "guest's nearest atoms' distances, Å": {"Si": [2.55, 2.55, 2.62, 2.66, 2.67], "Pd": [2.81, 2.95, 2.96, 2.99, 3.0, 3.11, 3.12, 3.27]}, "guest's Bader charge, e": 0.61, "guest's Bader volume, Å³": 16.3, "guest's moment, μB": 0.0, "relaxation volume, Å³": -5.4, "atoms around the guest (x y z from it, Å)": "Si 0.55 -1.82 1.69; Si 0.56 1.81 1.70; Si -2.62 0.01 -0.04; Si 0.53 -1.86 -1.83; Si 0.54 1.86 -1.84; Pd 2.08 0.00 -1.88; Pd -1.87 1.49 1.73; Pd -1.89 -1.50 1.72; Pd -1.86 1.48 -1.82; Pd -1.87 -1.48 -1.82; Pd 2.34 2.05 0.02; Pd 2.35 -2.04 0.03; Pd -0.05 -0.01 3.27; Pd -0.75 3.36 -0.05; Pd -0.75 -3.36 -0.05"}, "the highest saddle, in r²SCAN": {"on a hop in which": "the guest moves 2.36 Å, an atom of Si moves 1.73 Å, an atom of Si moves 1.29 Å, an atom of Si moves 1.12 Å and an atom of Si moves 1.12 Å", "guest's nearest atoms' distances, Å": {"Si": [2.43, 2.51, 2.58, 2.67], "Pd": [2.74, 2.83, 2.99, 2.99]}, "guest's Bader charge, e": 0.47, "guest's Bader volume, Å³": 18.6, "guest's moment, μB": 0.21, "relaxation volume, Å³": 1.0, "atoms around the guest (x y z from it, Å)": "Si -0.63 -1.53 1.78; Si -0.52 2.30 0.86; Si -0.61 -1.32 -2.13; Si 2.54 0.38 -0.76; Pd 1.68 -2.01 -0.79; Pd 0.95 0.41 -2.64; Pd -1.23 0.67 2.64; Pd 1.31 2.56 -0.83; Pd -2.85 -1.02 0.91"}, "path": {"about": "Energies here are r²SCAN's with the quicker settings, over form A, which is the lowest with the final ones. These hops can be repeated without end, and each round advances the guest by 3.51 Å along [0 0 1] on average.", "forms": {"A": {"energy, eV": 0.0, "form": "The guest is on a site of Pd, 0.16 Å from its centre. Empty site: Pd (2.7 Å from the guest)."}, "B": {"energy, eV": 0.07, "form": "The guest is on a site of Pd, 0.15 Å from its centre. Empty site: Pd (4.8 Å from the guest)."}, "C": {"energy, eV": 0.19, "form": "The guest is on a site of Pd, 0.13 Å from its centre. Empty site: Pd (4.7 Å from the guest)."}, "D": {"energy, eV": 0.23, "form": "The guest is on a site of Pd, 0.09 Å from its centre. Empty site: Pd (3.4 Å from the guest)."}, "E": {"energy, eV": 0.47, "form": "The guest is on a site of Pd, 0.35 Å from its centre. Empty or shared sites: Si (2.1 Å from the guest), Pd (2.6 Å from the guest), Si (3.9 Å from the guest), Si (4.2 Å from the guest), Si (7.2 Å from the guest). An atom of Si (2.5 Å from the guest) lies off the sites, 2.35 Å from an atom of Pd. An atom of Si (2.5 Å from the guest) lies off the sites, 2.39 Å from an atom of Pd. An atom of Si (5.3 Å from the guest) lies off the sites, 2.36 Å from an atom of Pd. An atom of Si (5.9 Å from the guest) lies off the sites, 2.34 Å from an atom of Pd."}, "F": {"energy, eV": 0.74, "form": "The guest is on a site of Pd, 0.07 Å from its centre. Empty site: Pd (2.8 Å from the guest)."}, "G": {"energy, eV": 0.72, "form": "The guest is on a site of Pd, 0.22 Å from its centre. Empty site: Pd (2.7 Å from the guest)."}, "H": {"energy, eV": 0.79, "form": "The guest is on a site of Pd, 0.02 Å from its centre. Empty site: Pd (4.2 Å from the guest)."}}, "hops": [{"from": "A", "to": "B", "in which": "an atom of Pd moves 2.55 Å", "top, eV": 1.26}, {"from": "B", "to": "C", "in which": "an atom of Pd moves 2.61 Å", "top, eV": 0.88}, {"from": "C", "to": "D", "in which": "an atom of Pd moves 2.63 Å", "top, eV": 1.09}, {"from": "D", "to": "C", "in which": "an atom of Pd moves 2.63 Å", "top, eV": 1.09}, {"from": "C", "to": "B", "in which": "an atom of Pd moves 2.61 Å", "top, eV": 0.88}, {"from": "B", "to": "A", "in which": "an atom of Pd moves 2.55 Å", "top, eV": 1.26}, {"from": "A", "to": "E", "in which": "the guest moves 2.36 Å, an atom of Si moves 1.73 Å, an atom of Si moves 1.29 Å, an atom of Si moves 1.12 Å and an atom of Si moves 1.12 Å", "top, eV": 1.58}, {"from": "E", "to": "F", "in which": "an atom of Si moves 1.74 Å, an atom of Si moves 1.32 Å, an atom of Si moves 1.18 Å and an atom of Si moves 1.08 Å", "top, eV": 0.97}, {"from": "F", "to": "G", "in which": "an atom of Pd moves 3.28 Å", "top, eV": 1.41}, {"from": "G", "to": "H", "in which": "an atom of Pd moves 2.55 Å", "top, eV": 1.32}, {"from": "H", "to": "G", "in which": "an atom of Pd moves 2.55 Å", "top, eV": 1.32}, {"from": "G", "to": "F", "in which": "an atom of Pd moves 3.28 Å", "top, eV": 1.41}, {"from": "F", "to": "E", "in which": "an atom of Si moves 1.74 Å, an atom of Si moves 1.32 Å, an atom of Si moves 1.18 Å and an atom of Si moves 1.08 Å", "top, eV": 0.97}, {"from": "E", "to": "A", "in which": "the guest moves 2.36 Å, an atom of Si moves 1.73 Å, an atom of Si moves 1.29 Å, an atom of Si moves 1.12 Å and an atom of Si moves 1.12 Å", "top, eV": 1.58}]}, "run_times": ["r²SCAN relaxation of the perfect supercell, in our DFT code (108 atoms): 83 s on 16 vCPUs (AMD EPYC).", "r²SCAN single points at the full cutoff, on the fine mesh with a search for lower electronic states, and on the coarse mesh, in our DFT code, 9 runs (107 to 108 atoms): 27 to 38 s each on one H100.", "single points in PBEsol, RPBE, optB86b-vdW, in our DFT code, 4 runs (107 to 108 atoms): 11 to 64 s each on one H100.", "relaxations of a reference crystal or molecule in each functional, in our DFT code, 8 runs (1 to 9 atoms): 4 to 43 s each on 8 vCPUs (AMD EPYC, Intel Xeon).", "a search for forms and paths with the learned potential PET-OMat-S 1.0, which only proposes structures (107 atoms): 1,202 s on 8 vCPUs (AMD EPYC).", "a stretch of the search for the lowest path, which is many r²SCAN relaxations and elastic bands, in our DFT code (107 atoms): 1,183 s on one H100.", "a search for single sites' forms with the learned potential PET-OMat-S 1.0, which only proposes structures, 2 runs (107 to 108 atoms): 159 to 696 s each on 4 vCPUs (AMD EPYC, Intel Xeon).", "r²SCAN relaxations of one site, in our DFT code, 2 runs (107 to 108 atoms): 579 to 610 s each on 8 vCPUs (AMD EPYC 9755, Intel Xeon)."]}